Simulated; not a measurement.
{"formula": "CaCu9Sn4", "space_group": "I4/mcm", "property": "electric field gradients and quadrupole couplings", "method": {"name": "r²SCAN", "program": "dft", "known_error": "In our tests on 74 crystals, 83 quadrupole couplings of various elements lay typically 10% from the measured ones, and within 25% four times in five, though small ones can be far off."}, "notes": ["The gradients are for atoms at rest. Vzz is the tensor's principal value of largest size. A coupling is the size of eQVzz/h, for the isotope's tabulated quadrupole moment Q (Stone, IAEA, INDC(NDS)-0833, 2021). A site's number counts its element's sites in the structure's order.", "Spin–orbit coupling is left out, which can move the gradients at and beside Sn. In our tests it moved some heavy elements' by next to nothing, and Bi's in Bi₂Se₃ by over half."], "caution": "Some of these results are doubtful; see the notes after them.", "values": {"sites": {"Ca": {"Vzz_1e21_V_per_m2": -0.49, "asymmetry": 0.0, "isotope": "43Ca", "quadrupole_coupling_size_MHz": 0.486, "highest_NQR_line_MHz": 0.104}, "Cu1": {"Vzz_1e21_V_per_m2": 3.51, "asymmetry": 0.76, "Vzz_axis": "at right angles to c", "isotope": "63Cu", "quadrupole_coupling_size_MHz": 18.7, "highest_NQR_line_MHz": 10.2}, "Cu2": {"Vzz_1e21_V_per_m2": -2.52, "asymmetry": 0.32, "Vzz_axis": "at right angles to c", "isotope": "63Cu", "quadrupole_coupling_size_MHz": 13.4, "highest_NQR_line_MHz": 6.82}, "Cu3": {"Vzz_1e21_V_per_m2": -1.76, "asymmetry": 0.05, "Vzz_axis": "at 64° to its shortest bond (to Cu)", "isotope": "63Cu", "quadrupole_coupling_size_MHz": 9.34, "highest_NQR_line_MHz": 4.67}, "Sn": {"Vzz_1e21_V_per_m2": 10.6, "asymmetry": 0.93}}}, "structure": {"cell": {"a": 8.58, "c": 12.341}, "sites": [["Ca", "4a", 0, 0, 0.25], ["Cu", "4d", 0, 0.5, 0], ["Cu", "16k", 0.0549, 0.2023, 0], ["Cu", "16l", 0.1075, 0.6075, 0.3259], ["Sn", "16l", 0.186, 0.686, 0.1262]], "relaxed_in": "r²SCAN", "starting_structure": "a calculated one from the Materials Project"}, "ground_state": {"method": "r²SCAN", "program": "dft", "energy_above_hull_meV_per_atom": 0, "magnetic_order": "none"}, "notes_on_the_results": {"notes": ["By Löwdin's projections, Cu1's d orbitals hold 9.79 electrons, and dxy + dx²−y² − (dxz + dyz)/2 − dz² is +0.03, with z along the axis of Vzz; Cu2's d orbitals hold 9.77 electrons, and dxy + dx²−y² − (dxz + dyz)/2 − dz² is −0.05, with z along the axis of Vzz; Cu3's d orbitals hold 9.77 electrons, and dxy + dx²−y² − (dxz + dyz)/2 − dz² is 0.00, with z along the axis of Vzz. These counts move charge from anions to cations, so they compare only between sites with like neighbours, and to about 0.03 electron. A positive imbalance makes Vzz more positive, but uneven p orbitals, which aren't counted, often outweigh it.", "At Ca and Sn, a coarser mesh of k-points may change the gradient by up to a quarter, or by 0.04 × 10²¹ V/m² where it is small.", "Where the asymmetry is near 1, Vzz's sign and axis say little."]}, "run_times": {"this_property": ["r²SCAN single point with electric field gradients, 2 runs (28 atoms): 16 s (5×5×5 k-mesh) and 25 s (6×6×6 k-mesh) on 16 vCPUs (AMD EPYC).", "r²SCAN single point (28 atoms, 200 k-points): 35 s on 16 vCPUs (AMD EPYC).", "Together these used 20 vCPU-minutes."]}}